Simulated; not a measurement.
{"formula": "CaZrNi10", "space_group": "Pmmm", "property": "plasma frequency and Fermi velocity", "method": {"name": "r²SCAN", "program": "The DFT code and BoltzTraP2 26.3.1", "known_error": "In our tests on 28 metals, its plasma frequencies missed the measured ones by 13% in the median and were mostly too high, most of all in the magnets Fe and FeSn, at 1.7 and 2.6 times the measured."}, "notes": ["BoltzTraP2 interpolated the bands from 1500 irreducible k-points. The sums over the Fermi surface are at 300 K, without spin–orbit coupling. The plasma frequency is Drude's, unscreened. All electrons are taken to have one mean free path λ, which isn't calculated. Correlations that make electrons heavier are left out.", "These are the figures of the magnetic order that is given, and can change much with that order.", "The remaining notes are on the crystal's structure and ground state.", "r²SCAN can give a metal moments that are too large, or that the real one lacks, and can choose the wrong order."], "structure": {"cell": {"a": 3.905, "b": 4.788, "c": 8.294}, "sites": [["Ca", "1a", 0, 0, 0], ["Zr", "1g", 0, 0.5, 0.5], ["Ni", "1d", 0.5, 0, 0.5], ["Ni", "1f", 0.5, 0.5, 0], ["Ni", "2q", 0, 0, 0.3403], ["Ni", "2r", 0, 0.5, 0.1763], ["Ni", "4v", 0.5, 0.2553, 0.2584]], "relaxed_in": "r²SCAN", "starting_structure": "a calculated one from the Alexandria database"}, "values": {"plasma_frequency_eV": 3.88, "rms_fermi_velocity_1e5_m_per_s": 3.13, "resistivity_times_mean_free_path_1e-16_ohm_m2": 11.7, "lowest_plasma_frequency_eV": 3.35, "highest_plasma_frequency_eV": 4.41, "resistivity_times_mean_free_path_along_best_axis_1e-16_ohm_m2": 8.98, "resistivity_times_mean_free_path_along_worst_axis_1e-16_ohm_m2": 15.3, "spin_polarisation_of_current_percent": 9}, "ground_state": {"method": "r²SCAN", "program": "dft", "energy_above_hull_meV_per_atom": 15, "magnetic_order": "ferromagnetic"}, "notes_on_the_results": {"notes": ["The plasma frequency is 4.41 eV along a, 3.82 along b and 3.35 along c, with a root mean square of 3.88.", "The resistivity times λ is 8.98 × 10⁻¹⁶ Ω m² along a, 12.5 along b and 15.3 along c, with a harmonic mean of 11.7.", "The mean plasma frequency is 2.87 eV for the majority spin and 2.62 eV for the minority spin, which add in squares. In these sums the two spins have 0.19 and 0.57 states per eV and atom, with root-mean-square velocities of 4.58 and 2.45 × 10⁵ m/s. With one relaxation time, the current's spin polarisation is 9%, in favour of the majority spin."]}, "run_times": {"this_property": ["r²SCAN single point with band energies, 11 runs (12 atoms, 576 k-points, spin-polarised): from 29 s (bands at 284 k-points) to 60 s (bands at 320 k-points) on 16 vCPUs (AMD EPYC), summing to 7.9 min.", "BoltzTraP2, band interpolation and Boltzmann transport, 4 runs (12 atoms, 22 bands): from 8 s (92 irreducible k-points) to 23 s (1,500 irreducible k-points) on 4 vCPUs (AMD EPYC), summing to 54 s.", "Together these used 2.2 vCPU-hours."]}}